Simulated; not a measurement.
{"material": "amorphous SiO₂/largely crystalline HfO₂ with an oxide layer of 50% Lu and 50% Mg", "family": "dipole layers between amorphous silica and largely crystalline hafnia", "design": {"dopant": "Mg", "codopant": "Lu", "share": 50}, "added_cations_1e14_per_cm2": {"Lu": 3.63, "Mg": 3.63}, "method": "Learned potentials made this structure. NEP89 quenched the two films, and PET-MAD relaxed them, and then, with every mass set to 25 u, melted the middle of the stack at 5000 K, held it at 3200 K for 4.5 ps, cooled it to 1400 K in 9 ps and then to 100 K, and relaxed it. r²SCAN at 500 eV (PAW, Γ point, dipole correction) then relaxed it for up to 12 steps, towards 0.12 eV/Å. Atoms tagged 0 stayed where the potentials put them, and those tagged 2 moved as one body. The undoped stacks' and crystalline oxides' values were calculated beforehand in the DFT code, with the same PAW files. A threshold shift is the vacuum step of a blank, which is the same stack with a layer of HfO₂, less this stack's.", "check_against_measurements": "This method missed its check: for six elements, differences between mean shifts were 0.32 V off, where 0.25 was allowed and predicting no change gives 0.44. That supports a large change's direction, and not its size. The other quantities are unchecked. No measured shift was compared for Lu.", "limits": "There is no silicon channel, gate metal or fixed charge, and the layer was put at the interface by hand. The potentials have no explicit long-range electrostatics. PET-MAD's energies favour large dipoles more than r²SCAN's do, so it probably exaggerates differences between layers. The slab's free faces can set its gap. The melt's height is fixed by an assumed volume for each oxide, which the added thickness mostly repeats.", "note": "This is one small glass. Its step scatters from glass to glass by 0.6 to 1.2 V, depending on the layer, so only the mean of many is a prediction. A state's shares are as the DFT code divides it among the atoms, and another division would give other shares.", "zero_of_the_shifts": "The blank only adds HfO₂ to HfO₂, which should shift nothing, yet its vacuum step lies 0.26 ± 0.05 V from that of the stack with no layer, for an unknown cause. So the zero of these shifts is unsure by about that much, and those from the blank were mostly more negative than the measured ones.", "threshold_shift_of_all_cells_V": {"mean": -0.289, "standard_error": 0.077, "cells": 128, "mean_from_the_stack_with_no_layer": -0.025}, "r2SCAN": {"vacuum_step_hafnia_less_silica_eV": -1.138, "slab_gap_eV": 4.085, "highest_filled_state_shares": {"O": 0.93, "Si": 0.0, "Hf": 0.03, "Lu": 0.04, "Mg": 0.0}, "lowest_empty_state_shares": {"O": 0.4, "Si": 0.0, "Hf": 0.59, "Lu": 0.0, "Mg": 0.0}, "threshold_shift_V": 0.139, "largest_force_left_eV_per_angstrom": 0.233, "dopants": {"Lu": {"effective_coordination_number": 5.19, "oxygen_bond_angstrom": 2.188, "share_of_its_oxygens_on_Si": 0.65, "share_of_its_oxygens_on_Hf": 0.55}, "Mg": {"effective_coordination_number": 3.97, "oxygen_bond_angstrom": 2.018, "share_of_its_oxygens_on_Si": 0.43, "share_of_its_oxygens_on_Hf": 0.71}}, "Si_O_Si_bridges": 41, "oxygens_on_one_Si": 14, "O_O_bonds": 0}, "structure_from_the_learned_potentials": {"cell_angstrom": [10.5, 10.5, 29.0], "elements": "O O Si Si Si Si O Si O O O Si O O O O O O O O Si Si Si Si O O O O O O O Si O O O O O O Si O Si O O O Si Si Si Si O O Si Si Si O O O Si O O O O O O Si Si Si O O O O O O Hf O O O Hf O Hf O O Hf Hf O Hf O O O O Hf O Hf Hf O O O O O O O O O O O O O O O O Hf O O Hf Hf O Hf O O O O Hf Hf Hf O Hf Hf Hf Hf O O O O O O Hf O O O O Hf Hf O O Hf Lu Mg Lu O Mg O Lu O Lu O Mg Mg O O O O O O", "tags": "010000111110011101010010010000100010011011011011111011111011000100110000112111222221222122211122112221212111111212222112121212211211222112112121111111111111111111", "positions_angstrom": [[1.488, 1.186, 7.155], [3.435, 1.473, 9.951], [5.208, 3.607, 6.499], [2.001, 6.512, 8.72], [0.108, 1.765, 7.849], [2.524, 10.424, 6.929], [10.138, 6.249, 12.153], [9.095, 3.301, 13.513], [2.345, 3.782, 10.672], [5.076, 0.31, 13.268], [6.33, 0.633, 15.676], [10.142, 4.735, 8.149], [2.964, 9.984, 8.448], [0.06, 9.669, 9.657], [4.736, 9.842, 10.66], [8.829, 1.838, 14.338], [0.076, 7.246, 5.355], [6.578, 7.941, 15.236], [6.92, 10.474, 6.367], [8.604, 8.124, 10.855], [5.449, 0.636, 6.701], [6.545, 5.991, 6.64], [3.103, 5.223, 10.928], [3.738, 6.014, 6.364], [5.057, 3.62, 8.115], [4.019, 1.907, 15.205], [7.717, 6.801, 5.884], [5.443, 2.107, 6.022], [2.614, 6.814, 5.531], [1.752, 9.341, 5.997], [2.414, 6.598, 10.275], [5.653, 4.68, 9.178], [9.348, 0.839, 7.34], [1.266, 7.563, 7.723], [7.767, 9.666, 13.505], [9.539, 5.99, 7.328], [3.376, 6.123, 7.949], [5.451, 8.286, 12.82], [8.17, 4.194, 10.637], [9.103, 8.836, 6.47], [4.572, 9.632, 12.276], [0.166, 1.839, 9.429], [10.342, 3.314, 7.369], [1.203, 1.197, 11.513], [4.896, 0.554, 14.894], [9.23, 7.217, 6.284], [2.592, 2.211, 11.117], [6.92, 8.358, 13.718], [4.602, 5.181, 10.296], [9.215, 4.348, 9.419], [0.057, 0.63, 10.479], [4.172, 0.146, 9.326], [2.021, 8.959, 13.812], [8.794, 3.275, 11.873], [6.746, 3.739, 10.001], [3.008, 9.294, 12.547], [8.689, 6.8, 11.839], [7.96, 9.428, 8.564], [2.461, 4.179, 15.041], [9.001, 0.297, 10.966], [6.523, 4.466, 6.073], [3.907, 4.44, 5.936], [3.986, 0.092, 6.181], [8.916, 9.417, 9.958], [1.427, 7.761, 6.107], [8.323, 10.082, 7.138], [4.202, 9.74, 15.547], [7.805, 7.077, 13.223], [5.176, 6.732, 6.173], [1.083, 5.178, 8.76], [6.45, 5.825, 8.291], [5.37, 0.556, 8.32], [7.662, 1.471, 19.481], [1.732, 10.413, 14.629], [7.473, 4.254, 21.823], [8.16, 4.408, 14.166], [6.561, 6.96, 18.805], [0.307, 4.882, 18.07], [7.474, 8.035, 23.202], [0.478, 6.788, 21.62], [3.973, 4.26, 21.832], [5.724, 5.37, 22.106], [3.971, 8.038, 23.207], [4.862, 5.69, 15.147], [5.724, 0.126, 22.114], [0.473, 4.259, 21.832], [9.223, 1.489, 23.594], [1.403, 2.142, 16.321], [2.222, 1.494, 23.602], [3.973, 2.79, 23.226], [5.723, 1.491, 23.592], [0.419, 6.359, 19.508], [8.773, 4.277, 18.404], [2.243, 0.366, 20.077], [2.223, 9.186, 23.638], [2.223, 3.938, 23.645], [2.216, 5.64, 19.994], [10.369, 7.842, 18.38], [9.22, 3.934, 23.644], [0.476, 9.513, 21.822], [3.966, 1.54, 21.639], [6.225, 3.572, 15.846], [2.222, 6.743, 23.585], [3.762, 0.251, 17.87], [7.472, 1.536, 21.637], [7.548, 5.793, 17.534], [9.232, 3.468, 16.572], [5.507, 5.437, 19.818], [7.505, 8.683, 18.351], [4.227, 3.882, 16.09], [9.244, 0.17, 19.943], [3.961, 6.789, 21.621], [7.622, 2.189, 16.162], [0.475, 8.036, 23.206], [5.725, 9.182, 23.634], [2.223, 0.132, 22.119], [7.473, 9.509, 21.815], [2.089, 8.459, 16.87], [8.16, 0.757, 17.578], [3.971, 9.513, 21.822], [2.221, 10.406, 16.746], [0.473, 2.789, 23.226], [3.919, 1.399, 19.405], [9.224, 6.739, 23.574], [0.72, 1.638, 19.563], [9.223, 5.37, 22.106], [2.223, 5.376, 22.11], [3.738, 4.6, 19.194], [5.803, 0.719, 19.888], [5.726, 3.936, 23.644], [7.218, 2.993, 18.253], [3.08, 5.583, 12.495], [5.721, 6.742, 23.572], [0.475, 1.541, 21.639], [7.473, 2.787, 23.222], [2.335, 2.889, 19.521], [9.14, 5.591, 19.961], [9.222, 9.179, 23.632], [3.383, 5.31, 17.394], [9.315, 9.6, 18.074], [9.225, 0.126, 22.115], [9.673, 9.235, 16.102], [7.471, 6.782, 21.618], [0.674, 4.06, 16.199], [1.111, 5.915, 13.547], [3.592, 7.173, 16.481], [7.02, 5.662, 15.364], [0.206, 3.606, 13.886], [0.374, 7.664, 16.402], [0.605, 0.28, 18.028], [9.612, 10.13, 14.226], [0.337, 5.962, 15.512], [2.05, 2.174, 14.18], [7.782, 5.675, 11.146], [4.24, 6.698, 13.568], [5.937, 9.207, 16.714], [3.277, 2.266, 12.532], [9.442, 2.738, 19.56], [4.426, 3.017, 18.098], [2.666, 7.557, 14.423], [5.156, 7.587, 17.673], [0.488, 8.573, 13.479]]}, "structure_after_r2SCAN": {"cell_angstrom": [10.5, 10.5, 29.0], "elements": "O O Si Si Si Si O Si O O O Si O O O O O O O O Si Si Si Si O O O O O O O Si O O O O O O Si O Si O O O Si Si Si Si O O Si Si Si O O O Si O O O O O O Si Si Si O O O O O O Hf O O O Hf O Hf O O Hf Hf O Hf O O O O Hf O Hf Hf O O O O O O O O O O O O O O O O Hf O O Hf Hf O Hf O O O O Hf Hf Hf O Hf Hf Hf Hf O O O O O O Hf O O O O Hf Hf O O Hf Lu Mg Lu O Mg O Lu O Lu O Mg Mg O O O O O O", "tags": "010000111110011101010010010000100010011011011011111011111011000100110000112111222221222122211122112221212111111212222112121212211211222112112121111111111111111111", "positions_angstrom": [[1.488, 1.186, 7.155], [3.427, 1.456, 9.993], [5.208, 3.607, 6.499], [2.001, 6.512, 8.72], [0.108, 1.765, 7.849], [2.524, 10.424, 6.929], [9.933, 6.518, 12.307], [9.019, 3.452, 13.433], [2.366, 3.853, 10.591], [5.0, 0.531, 13.081], [6.282, 1.015, 15.41], [10.142, 4.735, 8.149], [2.964, 9.984, 8.448], [0.008, 9.688, 9.723], [4.821, 9.833, 10.584], [8.774, 1.988, 14.18], [0.076, 7.246, 5.355], [6.465, 8.172, 15.208], [6.92, 10.474, 6.367], [8.418, 8.251, 10.879], [5.449, 0.636, 6.701], [6.545, 5.991, 6.64], [3.136, 5.274, 10.908], [3.738, 6.014, 6.364], [5.057, 3.62, 8.115], [3.885, 2.081, 15.059], [7.717, 6.801, 5.884], [5.443, 2.107, 6.022], [2.614, 6.814, 5.531], [1.752, 9.341, 5.997], [2.41, 6.638, 10.266], [5.653, 4.68, 9.178], [9.348, 0.839, 7.34], [1.266, 7.563, 7.723], [7.465, 9.768, 13.228], [9.539, 5.99, 7.328], [3.376, 6.123, 7.949], [5.169, 8.426, 12.848], [8.127, 4.279, 10.586], [9.103, 8.836, 6.47], [4.483, 9.808, 12.172], [0.181, 1.815, 9.424], [10.342, 3.314, 7.369], [1.163, 1.36, 11.527], [4.845, 0.803, 14.696], [9.23, 7.217, 6.284], [2.574, 2.292, 11.086], [6.669, 8.489, 13.651], [4.628, 5.233, 10.284], [9.203, 4.386, 9.408], [0.036, 0.652, 10.538], [4.172, 0.146, 9.326], [1.684, 9.358, 13.32], [8.73, 3.408, 11.829], [6.731, 3.742, 9.989], [2.888, 9.645, 12.259], [8.486, 6.938, 11.844], [7.96, 9.428, 8.564], [2.336, 4.4, 14.795], [8.924, 0.421, 10.923], [6.523, 4.466, 6.073], [3.907, 4.44, 5.936], [3.986, 0.092, 6.181], [8.857, 9.502, 9.981], [1.427, 7.761, 6.107], [8.323, 10.082, 7.138], [4.208, 9.97, 15.369], [7.472, 7.136, 13.163], [5.176, 6.732, 6.173], [1.083, 5.178, 8.76], [6.45, 5.825, 8.291], [5.37, 0.556, 8.32], [7.568, 1.719, 19.16], [1.652, 10.591, 14.466], [7.333, 4.604, 21.524], [8.003, 4.405, 14.221], [6.602, 7.195, 18.731], [0.206, 5.15, 17.971], [7.333, 8.384, 22.903], [0.338, 7.138, 21.321], [3.833, 4.609, 21.533], [5.584, 5.72, 21.807], [3.831, 8.387, 22.909], [4.584, 6.06, 15.16], [5.583, 0.476, 21.816], [0.333, 4.608, 21.533], [9.083, 1.839, 23.296], [1.52, 2.476, 16.314], [2.082, 1.843, 23.303], [3.833, 3.139, 22.927], [5.583, 1.841, 23.293], [0.294, 6.707, 19.252], [8.69, 4.544, 18.187], [2.091, 0.639, 19.777], [2.083, 9.536, 23.34], [2.083, 4.288, 23.346], [2.105, 5.978, 19.721], [10.304, 8.122, 18.047], [9.079, 4.284, 23.345], [0.336, 9.862, 21.523], [3.825, 1.89, 21.34], [5.984, 3.885, 15.663], [2.082, 7.093, 23.286], [3.758, 0.373, 17.684], [7.332, 1.886, 21.338], [7.434, 6.031, 17.331], [9.268, 3.668, 16.439], [5.406, 5.669, 19.597], [7.45, 8.944, 18.134], [4.012, 4.03, 15.942], [9.171, 0.456, 19.62], [3.821, 7.138, 21.323], [7.509, 2.574, 15.904], [0.335, 8.386, 22.908], [5.585, 9.532, 23.335], [2.083, 0.482, 21.821], [7.333, 9.858, 21.517], [2.14, 8.548, 16.636], [8.093, 1.037, 17.258], [3.831, 9.863, 21.523], [2.251, 10.484, 16.513], [0.333, 3.139, 22.928], [3.812, 1.626, 19.138], [9.084, 7.089, 23.275], [0.584, 1.868, 19.22], [9.083, 5.719, 21.807], [2.083, 5.726, 21.812], [3.588, 4.79, 19.068], [5.697, 0.992, 19.627], [5.586, 4.285, 23.346], [7.125, 3.26, 17.954], [3.097, 5.652, 12.46], [5.581, 7.092, 23.274], [0.335, 1.891, 21.34], [7.333, 3.137, 22.924], [2.2, 3.15, 19.296], [8.955, 5.991, 19.666], [9.082, 9.529, 23.333], [3.054, 5.396, 17.25], [9.231, 9.866, 17.687], [9.084, 0.476, 21.816], [9.599, 9.407, 15.738], [7.331, 7.132, 21.319], [0.699, 4.332, 16.186], [1.054, 5.857, 13.399], [3.6, 7.215, 16.63], [6.789, 5.902, 15.23], [0.111, 3.763, 13.719], [0.375, 7.895, 16.079], [0.554, 0.446, 17.69], [9.266, 10.401, 13.902], [0.289, 6.128, 15.354], [1.878, 2.333, 14.049], [7.73, 5.764, 11.065], [3.876, 7.008, 13.578], [5.792, 9.416, 16.675], [3.219, 2.451, 12.513], [9.298, 3.008, 19.34], [4.335, 3.242, 17.932], [2.035, 7.863, 13.884], [5.098, 7.812, 17.704], [0.223, 9.484, 12.694]]}, "run_times": ["melt and quench of 2 cells with the learned potential PET-MAD, 64 runs (162 atoms): 2,270 to 4,951 s each on 4 vCPUs (AMD EPYC, Intel Xeon).", "r²SCAN relaxation, 128 runs (162 atoms): 87 to 965 s each on 16 vCPUs (AMD EPYC, Intel Xeon).", "HSE06 single point, 4 runs (162 atoms): 624 to 1,263 s each on 16 vCPUs (AMD EPYC, Intel Xeon)."]}